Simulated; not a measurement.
{"fragment": "Ta(HCl)(NH2)Cl3", "formula": "TaH3NCl4", "face": "ε-TaN(10-11)", "about": "Part of a network of reactions for the thermal atomic layer deposition of TaN on itself. The slab was cut from the crystal at rev-vdW-DF2's lattice (a = 5.210, c = 2.913 Å), and is 9.2 Å thick, with its lowest 58% of atoms held and N outermost. In rev-vdW-DF2 it had the lowest surface energy of 12 endings with the film's own formula, of 4 low-index faces that aren't polar, each in its smallest cell. In rev-vdW-DF2's tests of this slab with Cl, CO and an adatom, a finer k-mesh than the energies' moved an energy of adsorption by up to 0.02 eV (0.7%), a wider cell (where the site was the same) by 0.006 eV (0.3%), and more held layers by 0.03 eV (1.1%), where the percentages are of those energies' mean size. Vibrations are taken on a rigid slab, so by the reduced mass the stretch of a bond to one of its N, other than H's, can be a quarter or more too low. The film is taken to be this form of the crystal, though it may grow in another, or be amorphous.", "method": "Plane-wave PAW DFT. rev-vdW-DF2 made the structures and vibrations, from starts that learned potentials proposed, and r²SCAN+rVV10, optB88-vdW and RPBE are single points on those structures. optB88-vdW is close kin to rev-vdW-DF2, so their agreement shows little, and RPBE has no dispersion, so it binds large fragments too weakly. A star marks what is adsorbed. Each fragment is alone in its cell on a clean face, where a film that grows is crowded and rough. Energies are electronic, with no zero-point energy unless they say so. The slab is Ta48N48, with its lowest 56 atoms held, in a cell of 1.12 nm² by 27.5 Å, with a dipole correction. Its k-mesh is 2×2 shifted for structures and 3×3 shifted for energies, which are extrapolated from a Gaussian smearing of 0.2 eV. Each energy had a search for lower electronic states. rev-vdW-DF2's also tested for a magnet, and the other methods have spin only where it found one. Free molecules and solids were relaxed in rev-vdW-DF2 too, in cells and meshes of their own, and each method has one cutoff for them and the slab. Atoms count as bonded within 1.22 times the sum of their covalent radii plus 0.1 Å, and hollows of different stacking aren't told apart. Wavenumbers are with the slab held still, so by the reduced mass the stretch of a bond to one of its atoms is too low, by up to about half where that atom is much the lighter.", "search": "The learned potential PET-MAD relaxed 112 starts, which were made by docking it at random sites. It then tried 96 changes to the lowest. Another learned potential relaxed 144 more starts. DFT relaxed 4 of the proposed structures.", "known_errors": ["Against 9 binding energies of H, O and small molecules on Ru, Rh and Ir, derived from measurements, the mean absolute error was 0.33 eV (29% of the mean size) in rev-vdW-DF2, 0.49 (43%) in r²SCAN+rVV10, 0.33 (29%) in optB88-vdW and 0.29 (25%) in RPBE. In rev-vdW-DF2, all of them were too strong. RPBE's error is mostly that of NH₃ and two alkanes, which it binds too weakly or not at all. In rev-vdW-DF2, 7 differences between them of over 0.2 eV (0.61 on average) were 25% off, and 100% had the right sign. So rev-vdW-DF2 missed our pass mark (0.2 eV and 25%, with differences under 50% off and 85% right in sign). Trends between faces are barely tested. No measured case had a halogen, a precursor or a large ligand, or was on Mo or a compound.", "In all 26 whole reactions that were checked against tabulated enthalpies (of metal halides, carbonyls and RuO₄), all four methods put the way from the gaseous precursor to the film too far uphill, by a mean 1.6 to 1.9 eV a molecule (47% to 57% of the mean size). Their spread doesn't show this error, and how it's shared among the steps is unknown.", "A random 75 early fragments were searched again, about three times as hard and from another seed. In rev-vdW-DF2 that found a state over 0.1 eV lower (3% of a mean formation energy) in 6 of them, by at most 0.8 eV. The larger ones among them had had about 50 to 65 starts on PET-MAD, where later ones have 112."], "first_starts_that_became_something_else_on_PET-MAD": {"Ta(NH2)Cl3* + Cl* + H*": 41, "Ta(NH2)Cl3* + HCl*": 13, "Ta(HCl)(NH2)Cl2* + Cl*": 11, "Ta(NH2)Cl4* + H*": 9, "others": 34}, "formation_energy_eV": {"reaction": "Ta(solid) + 4 HCl(g) + NH3(g) → Ta(HCl)(NH2)Cl3* + 2 H2(g)", "rev-vdW-DF2": -7.28, "r²SCAN+rVV10": -7.84, "optB88-vdW": -7.66, "RPBE": -5.22, "range": "2.62 eV, 37% of their mean size (0.56 eV without RPBE)", "signs": "agree"}, "in_rev-vdW-DF2": {"bonded": "Ta to 1 N and 4 Ta; Cl to 1 Ta (×2); N to 1 Ta", "bonds_to_the_slab_Å": {"Ta1–N(s)": [2.17], "Ta1–Ta(s)": [2.88, 2.98, 3.26, 3.5], "Cl5–Ta(s)": [2.46], "Cl6–Ta(s)": [2.5], "N7–Ta(s)": [2.19]}, "own_bonds_Å": {"Ta1–Cl2": 2.94, "Cl2–H3": 1.34, "Ta1–Cl4": 2.45, "Ta1–Cl5": 2.59, "Ta1–Cl6": 2.51, "Ta1–N7": 2.16, "N7–H8": 1.03, "N7–H9": 1.02}, "bader_charge_e": -0.73, "bader_charges_e": {"Ta1": 1.62, "Cl2": -0.36, "H3": 0.35, "Cl4": -0.61, "Cl5": -0.62, "Cl6": -0.61, "N7": -1.25, "H8": 0.38, "H9": 0.38}, "work_function_eV": {"clean": 4.28, "with_it": 4.39}, "d_band_centre_of_the_bonded_atoms_when_clean_eV": 0.9, "largest_move_of_a_slab_atom_Å": 0.23, "wavenumbers_cm-1": "40 58 63 77 85 98 117 136 145 174 200 200 268 270 279 296 417 425 474 508 623 767 818 1502 2262 3328 3416", "poses_and_their_eV_above_it_on_the_structures_mesh": [["Ta to 1 N and 4 Ta; Cl to 1 Ta (×2); N to 1 Ta", 0.0], ["Ta to 1 N and 4 Ta; Cl to 1 Ta (×2); N to 1 Ta", 0.14], ["Ta to 1 N and 4 Ta; Cl to 1 Ta (×2); N to 1 Ta", 0.17], ["Ta to 1 N and 2 Ta; Cl to 2 Ta; N to 1 Ta", 0.2]], "structure_Å": "Ta1 0.00 0.00 1.43; Cl2 -0.48 0.12 4.33; H3 0.80 0.42 4.09; Cl4 2.13 0.51 2.52; Cl5 -0.57 2.48 1.94; Cl6 -0.57 -2.39 1.96; N7 -2.16 0.04 1.47; H8 -2.62 -0.83 1.74; H9 -2.60 0.80 2.00; Ta(s) 0.91 0.41 -1.28; Ta(s) -2.45 0.32 -0.69; Ta(s) -0.36 -2.23 -0.52; Ta(s) -0.30 2.93 -0.47; N(s) 1.29 -1.13 0.11"}, "run_times": ["a search for a fragment's poses with the learned potential PET-MAD (105 atoms): 1,146 s on 16 vCPUs (AMD EPYC).", "relaxations with a learned potential, and not DFT (105 atoms): 31 s on one shared H100.", "rev-vdW-DF2 relaxation of a slab, 5 runs (96 to 105 atoms): 72 to 517 s each on 16 vCPUs (AMD EPYC, Intel Xeon).", "rev-vdW-DF2 single point on a slab, with a search for lower electronic states, 3 runs (96 to 105 atoms): 88 to 2,264 s each on 16 vCPUs (AMD EPYC, Intel Xeon).", "r²SCAN+rVV10 single point on a slab, with a search for lower electronic states, 2 runs (96 to 105 atoms): 280 to 494 s each on 16 vCPUs (AMD EPYC, Intel Xeon).", "optB88-vdW single point on a slab, with a search for lower electronic states, 2 runs (96 to 105 atoms): 127 to 355 s each on 16 vCPUs (Intel Xeon).", "RPBE single point on a slab, with a search for lower electronic states, 2 runs (96 to 105 atoms): 103 to 243 s each on 16 vCPUs (Intel Xeon).", "rev-vdW-DF2 force constants of an adsorbate by finite differences in the DFT code, 2 runs (105 atoms): 644 to 2,521 s each on 16 vCPUs (AMD EPYC, Intel Xeon)."]}